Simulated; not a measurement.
{"formula": "HfTiBiP", "space_group": "P-3m1", "property": "orbital make-up of the electronic states", "method": {"name": "r²SCAN, with Löwdin's projections of the states", "program": "our DFT code", "known_error": "In our tests on 61 crystals, our DFT code and VASP agreed within 0.05 eV on a centre and 1 point on a share nine times in ten, but another choice of orbitals often changes a share by 10 to 60% of itself, and typically moves a centre by 0.1 eV, or by 0.3 for an early metal's d and 0.7 for a metal's p."}, "notes": ["Our DFT code projects the states on free atoms' orbitals, made orthogonal by Löwdin's method, and our own script averages over energy, so counts and shares are approximate.", "A shell's centre is the mean energy of the middle 80% of its filled states, over all its element's atoms, and its marks are the means around their 10% and 90% points. Its count includes its share of the bonds, so a formally empty shell has one too.", "Energies are from the Fermi level, and states are counted down to −17 eV. A shell may have gaps between its marks, so its centre is a mean and needn't be a level. Weight in a distant band can pull a mark far out, and the centre too.", "Densities of states are of both spins, and are converged to about 5%, except beside narrow peaks and in dips. Those at the Fermi level are averaged over about 0.1 eV, so beside a steep edge they take in its tail.", "The rest of the states lies in shells that aren't named, such as most elements' outer s, or in no orbital, as between the atoms. Most metals' empty p shells aren't projected on, so their neighbours' counts and shares take in part of that weight.", "These states are calculated without spin–orbit coupling, which would split Bi 6p and Hf 5d."], "values": {"filled_shells": {"Hf 5d": {"electrons_per_atom": 3.2, "centre_eV": -2.96, "lower_mark_eV": null, "upper_mark_eV": -0.5}, "Ti 3d": {"electrons_per_atom": 3.0, "centre_eV": -2.05, "lower_mark_eV": -5.8, "upper_mark_eV": -0.4}, "Bi 6s": {"electrons_per_atom": 1.7, "centre_eV": -11.26, "lower_mark_eV": -12.4, "upper_mark_eV": -9.0}, "Bi 6p": {"electrons_per_atom": 3.6, "centre_eV": -2.92, "lower_mark_eV": -5.2, "upper_mark_eV": -0.9}, "P 3p": {"electrons_per_atom": 3.8, "centre_eV": -4.28, "lower_mark_eV": -5.8, "upper_mark_eV": -2.8}}, "states_at_the_fermi_level_per_eV_per_atom": 0.29, "mean_states_per_eV_per_atom_in_ranges_from_the_fermi_level": {"−1.5 to 0 eV": 0.53, "−0.3 to 0 eV": 0.33, "0 to 0.3 eV": 0.27, "0 to 1.5 eV": 0.73}, "shares_at_the_fermi_level_percent": {"Hf 5d": 48, "Ti 3d": 39, "Bi 6p": 5, "P 3p": 2, "Bi 6s": 1, "the rest": 5}, "states_at_the_fermi_level_per_eV_per_atom_of_its_element": {"Hf 5d": 0.56, "Ti 3d": 0.44, "Bi 6s": 0.008, "Bi 6p": 0.062, "P 3p": 0.021}}, "structure": {"cell": {"a": 3.755, "c": 13.125}, "sites": [["Hf", "2d", "1/3", "2/3", 0.1026], ["Ti", "2d", "1/3", "2/3", 0.4088], ["Bi", "2d", "1/3", "2/3", 0.7383], ["P", "1a", 0, 0, 0], ["P", "1b", 0, 0, 0.5]], "relaxed_in": "r²SCAN", "starting_structure": "a calculated one from the Open Quantum Materials Database"}, "ground_state": {"method": "r²SCAN", "program": "our DFT code", "energy_above_hull_meV_per_atom": 35, "magnetic_order": "none"}, "notes_on_the_results": {"notes": ["Part of Hf 5d lies far down, among the s bands, which pull its lower mark down to −8.6 eV, so that isn't given as a value.", "Within 1.5 eV of the Fermi level the density of states, per eV and atom and averaged over about 0.1 eV, is highest (1.63) at +1.45 eV. Within 1.5 eV of the Fermi level it is lowest (0.26) at +0.05 eV."]}, "run_times": {"this_property": ["Our DFT code, r²SCAN single point with density of states (8 atoms, 363 k-points, 2,000-point k-mesh for the density of states): 10 s on 16 vCPUs (AMD EPYC)."]}}